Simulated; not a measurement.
{"formula": "Cu2GeS3", "space_group": "Imm2", "property": "point defect", "of": {"defect": "S vacancy", "site": ["S", "4d", 0, 0.1678, 0.2562]}, "method": {"name": "HSE06 supercell at one k-point, with the atoms held where r²SCAN left them after a search in PBEsol, and corrected for its size", "program": "VASP 6.6.1, with our DFT code for the band gap and the permittivities, and pydefect 0.10.1 for the correction", "known_error": "Seven anion vacancies' levels were 0.5 eV from measured ones on average; those tests had no host whose gap r²SCAN closes."}, "notes": ["VASP then ran HSE06 on one of the defect's structures and on the perfect cell, with the atoms held. Those are the states that were stable in r²SCAN or might become so, and the hybrid hasn't tested any other charge. The valence-band top is the perfect cell's highest level, moved by r²SCAN's step from its k-point to the true top, and the gap of 0.6 eV is HSE06's by our DFT code.", "The remaining notes are on the crystal's structure and ground state.", "r²SCAN puts Cu's and Ag's filled d levels too high, so such a compound's gap is typically 0.6 to 1.1 eV too narrow, and can close."], "caution": "Some of these results are doubtful; see the notes after them.", "values": {"host_band_gap_eV": 0.65, "stable_charges": [0], "further_charges_may_be_stable": true, "transition_levels": []}, "structure": {"cell": {"a": 3.748, "b": 11.105, "c": 5.277}, "sites": [["Cu", "4d", 0, 0.3334, 0], ["Ge", "2a", 0, 0, 0.0304], ["S", "2b", 0, 0.5, 0.2591], ["S", "4d", 0, 0.1678, 0.2562]], "relaxed_in": "r²SCAN", "starting_structure": "a calculated one from the Materials Project"}, "ground_state": {"method": "r²SCAN", "program": "our DFT code", "energy_above_hull_meV_per_atom": 11, "magnetic_order": "none"}, "notes_on_the_results": {"notes": ["Charges from +2 to 0 were calculated, in a supercell of 54 atoms whose images lie 11.1 Å apart. There, at one mean-value k-point, away from Γ, VASP relaxed seven defect structures with PBEsol, and then, with r²SCAN, the best at each charge that the defect held. A relaxation stops, often at its first step in the second functional, once it is predicted to gain under 4 meV more in the first or 8 meV in the second, and that gain is counted. One that runs out of steps may have up to 50 meV left. The size correction (after Kumagai and Oba) uses a static permittivity of 9.1 to 12.6 by axis, from our DFT code's perturbation theory with r²SCAN. That functional gives this crystal next to no gap, so the permittivity is a rough one, from a coarse k-mesh that avoids the points of high symmetry, and with the response to a field in HSE06. Of two sites it is on the one that is lowest at a charge of +2, by 0.04 eV in PBEsol. Its other charges were started only there, and on another site its levels may differ.", "The defect is neutral at every Fermi level, with no level found in the gap. No positive state was found to be stable in the gap. No negative state was found to be stable in the gap.", "Counting from the valence-band top, the study from r²SCAN's energies, in the same gap, has no level in the gap.", "At a charge of 0, its nearest Ge (at first 2.21 Å away) moves about 0.45 Å inwards, and its 3 nearest Cu (at first 2.28 Å away) move about 0.5 Å outwards.", "No run was made at a negative charge, since the search stops where PBEsol shows no level of the defect's own for more electrons, so such a state isn't ruled out.", "In r²SCAN the crystal's bands meet or nearly do, so its step to the valence-band top is rough.", "Another form of this crystal is 2 meV per atom lower, so this one may be unstable to a distortion that this supercell can't hold."]}, "run_times": {"this_property": ["Our DFT code, r²SCAN single point (6 atoms, 72 k-points): 6 s on 4 vCPUs (AMD EPYC).", "Our DFT code, HSE06 single point with band energies, 2 runs (6 atoms, 135 k-points): 45 s (bands at 2 k-points) and 61 s (bands at 4 k-points) on 16 vCPUs (AMD EPYC).", "Our DFT code, HSE06 single point (6 atoms, 135 k-points): 24 s on 16 vCPUs (AMD EPYC).", "Our DFT code, r²SCAN single point with band energies (6 atoms, 243 k-points, bands at 4 k-points): 8 s on 4 vCPUs (AMD EPYC).", "Our DFT code, r²SCAN DFPT permittivity and Born charges with their ground state, stopped by an error (6 atoms, 72 k-points): 63 s on 16 vCPUs (AMD EPYC).", "Our DFT code, HSE06 DFPT permittivity and Born charges with their ground state (6 atoms, 72 k-points): 11 min on 16 vCPUs (AMD EPYC).", "Our DFT code, r²SCAN DFPT Γ-point phonons with their ground state (6 atoms, 72 k-points): 5.8 min on 4 vCPUs (AMD EPYC).", "pydefect, finite-size charge corrections, 4 runs: 2 s each on 4 vCPUs, summing to 8 s.", "Its runs, timed or not, include those on the perfect crystal, and the semilocal search for the defect's structures."]}}